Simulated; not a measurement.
{"formula": "As2Te3", "space_group": "C2/m", "property": "a dopant's or impurity's charge states, levels and formation energy", "of": {"defect": "Re on As's site", "site": ["As", "4i", 0.2951, 0, 0.8586]}, "series": ["Guests on As's site in As2Te3 (C2/m)", "Re on As's site in different crystals"], "results": {"r²SCAN+rVV10": {"method": {"name": "r²SCAN+rVV10 supercell at one k-point, searched from several starting structures in PBEsol, corrected for its size, and set against HSE06's band edges", "program": "VASP 6.6.1 for the supercells and the alignment of the band edges, and our DFT code for the host's permittivities, gap in HSE06 and competing phases, with our own scripts for the search, the relaxations and the size correction", "known_error": "As it's run here, against 33 measured levels of 4d and 5d metals on a site (21 in Si or Ge), this method was 0.18 eV off on average, or 14% of the gap (35% at worst), and mostly too high, where guessing mid-gap is 26% off. Any that it didn't find in the gap (5) count as at its edge. That passed our mark. For impurities of all sorts it missed our pass mark in Ge, since it lacked over a fifth of the levels and it often mistook the change from one guest to another: 29 levels were 24% of the gap off on average, and mostly too high. The tests of the method as it's run here weren't blind: the calculation, and our rules for which values count, were refined after results on those cases had been seen, though nothing was fitted to them. Formation energies were checked only for 8 interstitial 3d metals in Si, and were 0.43 eV (16%) from measured ones on average, and mostly too low.", "formation_energies": "They are VASP's, and aren't shifted to our DFT code's, since no repeat in that code gave one. Only one of the host's elements is set by our DFT code's formation energy of the host. VASP's PAW files here are lighter, and on 247 binary compounds such files' formation energies differed from our DFT code's by 2% on average, but by up to 0.6 eV an ion in oxides."}, "values": {"stable_charges": null, "transition_levels": null, "formation_energy_with_fermi_level_at_valence_band_top_eV": null, "formation_energy_with_fermi_level_in_mid_gap_eV": null}}, "HSE06": {"method": {"name": "HSE06 supercell at one k-point, with the atoms relaxed from where r²SCAN+rVV10 left them after a search in PBEsol, and also from where the other hybrid did, and corrected for its size", "program": "Our DFT code, after the semilocal runs in VASP 6.6.1, with our own scripts for the search, the relaxations and the size correction", "known_error": "As it's run here, against 33 measured levels of 4d and 5d metals on a site (21 in Si or Ge), this method was 0.12 eV off on average, or 10% of the gap (32% at worst), and mostly too high, where guessing mid-gap is 26% off. Any that it didn't find in the gap (6) count as at its edge. That passed our mark. For impurities of all sorts it missed our pass mark in Ge, since it lacked over a fifth of the levels and it often mistook the change from one guest to another: 30 levels were 24% of the gap off on average, and mostly too high. The tests of the method as it's run here weren't blind: the calculation, and our rules for which values count, were refined after results on those cases had been seen, though nothing was fitted to them."}, "values": {"stable_charges": null, "transition_levels": null}}, "DD-RSH-CAM": {"method": {"name": "DD-RSH-CAM supercell at one k-point, with the atoms relaxed from where r²SCAN+rVV10 left them after a search in PBEsol, and also from where the other hybrid did, and corrected for its size", "program": "Our DFT code, after the semilocal runs in VASP 6.6.1, with our own scripts for the search, the relaxations and the size correction", "known_error": "As it's run here, against 31 measured levels of 4d and 5d metals on a site (21 in Si or Ge), this method was 0.17 eV off on average, or 13% of the gap (32% at worst), and mostly too high, where guessing mid-gap is 25% off. Any that it didn't find in the gap (6) count as at its edge. That passed our mark. It gave no value for 2 more. For impurities of all sorts it missed our pass mark in Ge, since it lacked over a fifth of the levels and it often mistook the change from one guest to another: 30 levels were 23% of the gap off on average, and mostly too high. The tests of the method as it's run here weren't blind: the calculation, and our rules for which values count, were refined after results on those cases had been seen, though nothing was fitted to them."}, "values": {"stable_charges": null, "transition_levels": null}}}, "explaining_quantities": {"about": "These are for the first supercell, and the charges that came out stable, except those whose energy is only an estimate. Each functional relaxes from the last one's structure, and stops once it's predicted to gain under 8 meV more (16 in r²SCAN, after its first step), so distances may be a few hundredths of an Å off its own minimum, or still the last one's. One k-point can split bonds that should be equal, by as much as 6% for a soft centre in a narrow gap, and so a splitting of that size doesn't show a real distortion. A guest's move off its site may be false too. Orbitals are Kohn–Sham ones at the supercell's one k-point, which misses the band edges, and count from that functional's own valence-band top with no correction for the cell's charge, so they aren't transition levels. The nearest atoms needn't all be bonded.", "host_band_edges_on_r²SCAN+rVV10's_structure_with_the_mean_potentials_aligned": {"r²SCAN+rVV10": {"valence_band_top_eV": 0.0, "conduction_band_bottom_eV": 0.52}, "HSE06": {"valence_band_top_eV": -0.15, "conduction_band_bottom_eV": 0.61}}, "r²SCAN+rVV10": {"moments_and_shares": "within VASP's atomic spheres", "nearest_atoms_of_the_replaced_atom_Å": {"Te": [2.73, 2.83, 2.83, 2.92, 2.92, 3.0]}, "by_charge": {"+2": {"is_settled": false, "nearest_atoms_Å": {"Te": [2.71, 2.71, 2.77]}, "guest_off_its_site_Å": 0.17, "largest_move_of_a_host_atom_Å": 0.58, "the_cell's_moment_μB": 0, "highest_filled_orbital": {"percent_on_the_guest": 34}, "lowest_empty_orbital": {"eV": 0.27, "percent_on_the_guest": 39}}, "+1": {"is_settled": false, "nearest_atoms_Å": {"Te": [2.72, 2.75, 2.75, 2.75, 2.75]}, "guest_off_its_site_Å": 0.09, "largest_move_of_a_host_atom_Å": 0.34, "the_cell's_moment_μB": 3, "moment_on_the_guest_μB": 1.8, "highest_filled_orbital": {"eV": -0.04, "percent_on_the_guest": 12}, "lowest_empty_orbital": {"percent_on_the_guest": 45}}, "0": {"is_settled": false, "nearest_atoms_Å": {"Te": [2.68, 2.7, 2.73, 2.73, 2.74]}, "guest_off_its_site_Å": 0.15, "largest_move_of_a_host_atom_Å": 0.37, "the_cell's_moment_μB": 2, "moment_on_the_guest_μB": 1.33, "highest_filled_orbital": {"percent_on_the_guest": 46}, "lowest_empty_orbital": {"eV": 0.56, "percent_on_the_guest": 46}}, "-2": {"is_settled": false, "nearest_atoms_Å": {"Te": [2.7, 2.74, 2.77, 2.77, 2.81, 2.83]}, "guest_off_its_site_Å": 0.57, "largest_move_of_a_host_atom_Å": 0.85, "the_cell's_moment_μB": 0, "highest_filled_orbital": {"eV": 0.24, "percent_on_the_guest": 38}, "lowest_empty_orbital": {"eV": 0.81, "percent_on_the_guest": 9}}}}, "HSE06": {"moments_and_shares": "Hirshfeld's and Voronoi's, in our DFT code", "nearest_atoms_of_the_replaced_atom_Å": {"Te": [2.7, 2.82, 2.82, 2.91, 2.92, 2.99]}, "by_charge": {"+3": {"is_settled": false, "nearest_atoms_Å": {"Te": [2.69, 2.71, 2.72, 2.74, 2.74]}, "largest_move_of_a_host_atom_Å": 0.37, "the_cell's_moment_μB": 1, "moment_on_the_guest_μB": 1.05, "highest_filled_orbital": {"percent_on_the_guest": 8}, "lowest_empty_orbital": {"eV": 0.26, "percent_on_the_guest": 12}}, "+1": {"is_settled": false, "nearest_atoms_Å": {"Te": [2.7, 2.75, 2.75, 2.76, 2.76]}, "guest_off_its_site_Å": 0.11, "largest_move_of_a_host_atom_Å": 0.37, "the_cell's_moment_μB": 3, "moment_on_the_guest_μB": 1.93, "highest_filled_orbital": {"eV": -0.09, "percent_on_the_guest": 4}, "lowest_empty_orbital": {"eV": 0.8, "percent_on_the_guest": 30}}, "0": {"is_settled": false, "nearest_atoms_Å": {"Te": [2.7, 2.73, 2.74, 2.75]}, "guest_off_its_site_Å": 0.16, "the_cell's_moment_μB": 2, "moment_on_the_guest_μB": 1.4, "highest_filled_orbital": {"percent_on_the_guest": 29}, "lowest_empty_orbital": {"eV": 0.91, "percent_on_the_guest": 10}}, "-2": {"is_settled": false, "nearest_atoms_Å": {"Te": [2.7, 2.73, 2.74, 2.75, 2.8, 2.8]}, "guest_off_its_site_Å": 0.6, "largest_move_of_a_host_atom_Å": 0.84, "the_cell's_moment_μB": 0, "highest_filled_orbital": {"percent_on_the_guest": 23}, "lowest_empty_orbital": {"eV": 1.12, "percent_on_the_guest": 4}}}}, "DD-RSH-CAM": {"moments_and_shares": "Hirshfeld's and Voronoi's, in our DFT code", "nearest_atoms_of_the_replaced_atom_Å": {"Te": [2.72, 2.82, 2.82, 2.93, 2.93, 2.99]}, "by_charge": {"+1": {"is_settled": false, "nearest_atoms_Å": {"Te": [2.7, 2.75, 2.75, 2.77, 2.77]}, "largest_move_of_a_host_atom_Å": 0.44, "the_cell's_moment_μB": 3, "moment_on_the_guest_μB": 2.0, "highest_filled_orbital": {"eV": -0.11, "percent_on_the_guest": 3}, "lowest_empty_orbital": {"eV": 0.7, "percent_on_the_guest": 31}}, "0": {"is_settled": false, "nearest_atoms_Å": {"Te": [2.69, 2.71, 2.73, 2.76, 2.76]}, "guest_off_its_site_Å": 0.16, "largest_move_of_a_host_atom_Å": 0.4, "the_cell's_moment_μB": 2, "moment_on_the_guest_μB": 1.48, "highest_filled_orbital": {"eV": 0.16, "percent_on_the_guest": 30}, "lowest_empty_orbital": {"eV": 0.76, "percent_on_the_guest": 10}}, "-2": {"is_settled": false, "nearest_atoms_Å": {"Te": [2.7, 2.72, 2.73, 2.76, 2.8, 2.82]}, "guest_off_its_site_Å": 0.57, "largest_move_of_a_host_atom_Å": 0.86, "the_cell's_moment_μB": 0, "highest_filled_orbital": {"percent_on_the_guest": 22}, "lowest_empty_orbital": {"eV": 0.99, "percent_on_the_guest": 5}}}}}, "structure": {"host": {"relaxed_in": "r²SCAN+rVV10", "relaxed_by": "our DFT code", "cell": {"a": 14.613, "b": 4.022, "c": 9.989, "beta": 94.73}, "sites": [["As", "4i", 0.1175, 0, 0.4386], ["As", "4i", 0.2951, 0, 0.8586], ["Te", "4i", 0.1283, 0, 0.9679], ["Te", "4i", 0.2785, 0, 0.3361], ["Te", "4i", 0.4653, 0, 0.7121]], "starting_structure": "a measured one from the Crystallography Open Database"}, "defect_in_r²SCAN+rVV10": {"supercell_vectors_Å": [[-0.856, 0.0, 9.952], [7.307, -10.054, 0.024], [7.307, 10.054, 0.024]], "the_16_nearest_atoms_from_the_guest_by_charge_Å": {"+2, not settled": [["Te", -2.33, 0.08, 1.22], ["Te", 2.29, -0.04, -1.32], ["Te", -0.78, -1.88, -1.72], ["Te", 0.87, -1.9, 1.73], ["Te", 0.83, 1.95, 1.69], ["Te", -0.95, 1.95, -1.72], ["As", 1.67, -2.15, -2.84], ["As", -1.58, -2.11, 2.94], ["As", -1.58, 1.99, 3.04], ["As", 1.31, 2.38, -3.07], ["As", -0.11, -4.15, 0.1], ["As", -0.18, 4.23, 0.16], ["As", -2.38, -0.01, -4.09], ["Te", 2.72, 0.05, 4.05], ["Te", -2.63, -3.97, 1.12], ["Te", 2.64, -4.05, -1.22]], "+1, not settled": [["Te", -2.34, 0.0, 1.2], ["Te", 2.36, 0.0, -1.36], ["Te", 0.91, -1.94, 1.72], ["Te", 0.91, 1.94, 1.71], ["Te", -0.83, -1.94, -1.77], ["Te", -0.83, 1.94, -1.77], ["As", 1.55, -2.15, -2.91], ["As", -1.54, -2.06, 2.98], ["As", -1.53, 2.07, 2.97], ["As", 1.55, 2.16, -2.91], ["As", -0.04, -4.14, 0.09], ["As", -0.05, 4.15, 0.08], ["As", -2.4, 0.0, -4.18], ["Te", -2.56, -4.01, 1.15], ["Te", -2.56, 4.01, 1.15], ["Te", 2.8, 0.0, 4.04]], "0, not settled": [["Te", -2.38, -0.04, 1.23], ["Te", 2.32, 0.03, -1.33], ["Te", -0.77, 1.91, -1.74], ["Te", 0.83, -1.91, 1.76], ["Te", 0.88, 1.92, 1.74], ["Te", -0.88, -1.92, -1.75], ["As", -1.59, 2.03, 2.97], ["As", 1.49, -2.18, -2.92], ["As", 1.64, 2.17, -2.88], ["As", -1.61, -1.99, 3.05], ["As", -0.09, -4.11, 0.16], ["As", -0.05, 4.11, 0.11], ["As", -2.44, 0.02, -4.14], ["Te", -2.57, 4.01, 1.17], ["Te", -2.59, -4.01, 1.23], ["Te", 2.62, -4.01, -1.29]], "-2, not settled": [["As", 0.93, -1.33, -1.83], ["Te", -0.84, 2.03, -1.57], ["Te", 0.69, -1.77, 1.98], ["Te", 2.54, 0.69, -0.84], ["Te", -2.42, 0.14, 1.33], ["Te", -1.63, -1.86, -1.33], ["Te", 0.73, 1.98, 1.88], ["As", 1.61, 2.51, -2.58], ["As", -0.25, -3.99, 0.51], ["As", -1.77, -1.83, 3.2], ["As", -1.7, 2.07, 3.16], ["As", -0.27, 4.18, 0.36], ["Te", 2.3, -3.8, -0.87], ["As", -2.53, 0.16, -3.82], ["Te", -0.06, 0.14, -4.71], ["Te", 4.37, -1.8, 1.54]]}}}, "notes": {"on all the methods": ["Charges from +4 to −2 were calculated, in a supercell of 50 atoms whose images lie 10.0 Å apart. There, at one mean-value k-point, away from Γ, VASP relaxed 78 defect structures with PBEsol, and then, with r²SCAN+rVV10, the best at each charge that the defect held. A relaxation stops, often at its first step in the second functional, once it is predicted to gain under 4 meV more in the first or 8 meV in the second (16 after its first step), and that gain is counted. One that runs out of steps may have up to 50 meV left. The size correction (after Kumagai and Oba) uses a static permittivity of 21 to 140 by axis. Each of two sites of As had its own search through the charges. The numbers here are for the site As2, on which the defect costs least in r²SCAN+rVV10, to within 0.05 eV, at a charge of 0.", "The levels on the other site are only for information, and are from r²SCAN+rVV10's energies, counted from HSE06's valence-band top. On As1 it costs 1.02 eV more in mid-gap, and has (+3/+2) at 0.22 eV; (+2/+1) at 0.30 eV; (+1/0) at 0.45 eV.", "Only the nearest neighbours are listed, so longer bonds may be left out.", "An element's sites are numbered in the order in which the structure lists them.", "Every value leaves out spin–orbit coupling, which in r²SCAN+rVV10 narrows the host's gap by 0.14 eV (26%). It is strong in the 5d shell of Re, so any level or spin that involves that shell is less sure.", "The host was relaxed with its symmetry kept. On a coarser k-mesh that both codes took, VASP's gap with the supercell's PAW files differs from our DFT code's in HSE06 by −0.042 eV (−5.5%), and in DD-RSH-CAM by −0.019 eV (−3.1%). The conduction-band bottom is set by our DFT code's gap, so depths below it from VASP's cells would change by as much against VASP's own.", "DD-RSH-CAM's share of exact exchange comes from the electronic permittivity in r²SCAN, and wasn't made self-consistent. Fitted to the screening in the random-phase approximation on r²SCAN's bands, its inverse range is 1.20 Å⁻¹.", "The search can miss a lower structure. In the quickest 59 settled defects of a random sample, twelve further random starting structures at each charge that they held lowered the least energy at some Fermi level by over 0.1 eV in 8, in r²SCAN's first supercell, and by up to 1.3 eV (26% of that gap). This record's search had no such random structures.", "These energies are the first supercell's alone, at one k-point. ", "To scale any error here, 0.1 eV is 13% of this crystal's gap in HSE06. The tests and other runs of ours that the methods' notes cite mostly used earlier builds of the programs."], "on r²SCAN+rVV10": ["The band edges are HSE06's, by our DFT code, 0.8 eV apart, with the top placed by VASP. Aligned by the mean electrostatic potential, HSE06's valence-band top lies 0.15 eV below r²SCAN+rVV10's, and its conduction-band bottom 0.09 eV above r²SCAN+rVV10's, whose gap is 0.52 eV with the supercell's settings. Unless it is said below, a deep level stays put while those edges move, so its depth changes by that edge's shift.", "The defect's levels aren't settled, since at a charge of +4 a rearrangement reached the far half of the cell. Started from the same rearrangement, the perfect supercell gains nothing that matters in PBEsol, so the rearrangement is the defect's own, and reaches too far for this cell.", "The study goes on without counting those runs of the defect, so none of the numbers below is settled. That leaves no calculated state at a charge of +4, though one there may be stable. It may lie far lower, so any formation energy below may be far too high, and any charge beyond those that were calculated is a guess. As the Fermi level rises through the gap, the defect's charge goes from +2 to +1, then 0, then −2. (+2/+1) lies 0.06 eV above the valence-band top and 0.70 eV below the conduction-band bottom. (+1/0) lies 0.47 eV above the valence-band top and 0.29 eV below the conduction-band bottom. (0/−2) lies 0.55 eV above the valence-band top and 0.21 eV below the conduction-band bottom. It takes more than one electron at once, but there the charge −1 lies 0.04 eV higher, so near that a negative U isn't shown.", "Formation energy, not settled: 1.08 eV with the Fermi level in mid-gap (0.64 eV at the valence-band top and 0.76 eV at the conduction-band bottom), under the conditions of growth that favour the defect most, with chemical potentials, counted from the elements at 0 K, of −0.59 eV for Re and 0.00 eV for As, in equilibrium with elemental As and solid Re₂Te₅.", "At a charge of 0 the defect can capture a hole from the valence-band top, which frees 0.47 eV. Its luminescence isn't settled, since its levels aren't, so these numbers are only for information. The atoms then move, by 3.7 amu^½ Å in mass-weighted distance, and give 0.11 eV to phonons, so the emission peaks at 0.36 eV. Of that relaxation, 0.03 eV is the correction for the cell's size, mostly for the ions' polarisation beyond it. The motion and its forces are only those within the cell. By the forces that set off that motion, the phonons' mean energy is 14 meV, and so the Huang–Rhys factor is 8.1. That makes the band 0.09 eV wide at half its height in the cold, and 0.18 eV at 300 K. The two states' parabolas cross 0.29 eV up, which is the classical barrier to capture without light. Any error in HSE06's gap passes into these energies.", "At a charge of +4 and +3 at least one starting structure didn't settle, or moved atoms too far out for this cell, and is left out. Where Re has a partly filled d or f shell, its levels are less sure, since r²SCAN misplaces such a shell. The spin isn't settled, since with two unpaired electrons the charge of +2 lies only about 0.09 eV higher than with none. That near the valence-band top, and at so high a charge, (+2/+1) may not lie in the gap at all, given the error of the correction for the cell's size. That near the conduction-band bottom, and at so high a charge, (0/−2) may not lie in the gap at all, given the error of the correction for the cell's size. No sure result came of the search for a distortion that traps an electron at a charge of +2, so a lower state at a charge of +1 may have been missed.", "These further numbers aren't settled. A state at a charge of +4 isn't counted, since a rearrangement reached the far half of the cell. If it is counted, then by r²SCAN+rVV10's own states, at +4, +3, +2, +1, 0, −1 and −2, the uncounted state at a charge of +4 misses being stable by 0.28 eV. A carrier in a wide orbital is counted from its band edge there, and moves with it from r²SCAN to HSE06. The energy of so spread a hole depends on the cell. At its one k-point, the perfect crystal's highest filled level lies 0.14 eV below the valence-band top.", "The chemical potentials rest on energies at 0 K in r²SCAN+rVV10, by our DFT code, of the elements, the host and any competing phases, each relaxed within its symmetry and searched for lower magnetic states in small cells. Those phases were picked from lists of known and predicted crystals by earlier calculations and learned potentials' estimates, so one may have been missed. Unmeasured cells that seem to be only the host with a little of the guest weren't counted."], "on HSE06": ["The defect's levels aren't settled, since at a charge of +4 a rearrangement reached the far half of the cell. Started from the same rearrangement, the perfect supercell gains nothing that matters in PBEsol, so the rearrangement is the defect's own, and reaches too far for this cell. The study goes on without counting those runs of the defect, so none of the numbers below is settled. That leaves no calculated state at a charge of +4, though one there may be stable. It may lie far lower, so any formation energy below may be far too high, and any charge beyond those that were calculated is a guess.", "Our DFT code then relaxed the perfect cell and nine of the defect's structures in HSE06, on the same lattice but without dispersion forces. The perfect cell's atoms moved by up to 0.03 Å, which gained 0.08 eV, and the defect's structures were given the same moves beforehand. The valence-band top and the gap of 0.73 eV are HSE06's by our DFT code for the crystal's own cell, whose atoms were relaxed likewise, but on a k-mesh and with its symmetry kept. That narrowed the gap by 0.03 eV.", "At each structure's end our DFT code searched for a lower electronic state, with the net spin free. The atoms were held in that search, so it can miss a state that is lower only once they have moved. At a charge of +2 it found a state 0.05 eV lower, with a net moment of 2.0 μB, which isn't counted, since a carrier is in a band or a wide orbital there, which gains too much by exchange with itself in so small a cell.", "At a charge of −1 the defect was also relaxed from the structure and spin that it has in DD-RSH-CAM, which gave no clearly lower state that it holds tightly.", "As the Fermi level rises through the gap, the defect's charge goes from +3 to +1, then 0, then −2. (+3/+1) lies 0.02 eV above the valence-band top and 0.72 eV below the conduction-band bottom. It takes more than one electron at once, but there the charge +2 lies 0.09 eV higher, so near that a negative U isn't shown. (+1/0) lies 0.43 eV above the valence-band top and 0.31 eV below the conduction-band bottom. (0/−2) lies 0.53 eV above the valence-band top and 0.20 eV below the conduction-band bottom. It takes more than one electron at once, but there the charge −1 lies 0.03 eV higher, so near that a negative U isn't shown.", "Counting from the valence-band top, the study from r²SCAN+rVV10's energies, in HSE06's gap of 0.76 eV on r²SCAN's structure, has (+2/+1) at 0.06 eV; (+1/0) at 0.47 eV; (0/−2) at 0.55 eV.", "The defect's own relaxation in HSE06 gained 0.04 eV at +3, 0.05 eV at +2, 0.04 eV at +1, 0.05 eV at 0, 0.03 eV at −1 and 0.05 eV at −2. At a charge of +3 a carrier has a wide orbital, which in so small a cell gains up to 0.09 eV too much by exchange with itself, so it may be bound that much less.", "At a charge of 0 the defect can capture a hole from the valence-band top, which frees 0.43 eV. Its luminescence isn't settled, since its levels aren't, so these numbers are only for information. The atoms then move, by 4.3 amu^½ Å in mass-weighted distance, and give 0.12 eV to phonons, so the emission peaks at 0.31 eV. Of that relaxation, 0.04 eV is the correction for the cell's size, mostly for the ions' polarisation beyond it. The motion and its forces are only those within the cell. They relax too little within the cell for the phonons' energy to be told from noise, but by a classical estimate the band is 0.18 eV wide at half its height at 300 K. As it came, that energy is 15 meV, for a Huang–Rhys factor of 7.9, which is only for information. The two states' parabolas cross 0.21 eV up, which is the classical barrier to capture without light. Any error in HSE06's gap passes into these energies.", "At a charge of +4 and +3 at least one starting structure didn't settle, or moved atoms too far out for this cell, and is left out. Where Re has a partly filled d or f shell, its levels are less sure, since its starting structures and spins come from semilocal functionals, and a hybrid too can misplace such a shell. That near the valence-band top, and at so high a charge, (+3/+1) may not lie in the gap at all, given the error of the correction for the cell's size. That near the conduction-band bottom, and at so high a charge, (0/−2) may not lie in the gap at all, given the error of the correction for the cell's size. No sure result came of the search for a distortion that traps an electron at a charge of +2, so a lower state at a charge of +1 may have been missed.", "These further numbers aren't settled. A state at a charge of +4 isn't counted, since a rearrangement reached the far half of the cell before the hybrid's own relaxation. If it is counted, then by HSE06's own states, at +4, +3, +2, +1, 0, −1 and −2, (+4/+1) lies 0.03 eV above the valence-band top."], "on DD-RSH-CAM": ["The defect's levels aren't settled, since at a charge of +4 a rearrangement reached the far half of the cell. Started from the same rearrangement, the perfect supercell gains nothing that matters in PBEsol, so the rearrangement is the defect's own, and reaches too far for this cell. The study goes on without counting those runs of the defect, so none of the numbers below is settled. That leaves no calculated state at a charge of +4, though one there may be stable. It may lie far lower, so any formation energy below may be far too high, and any charge beyond those that were calculated is a guess.", "Our DFT code then relaxed the perfect cell and nine of the defect's structures in DD-RSH-CAM, on the same lattice but without dispersion forces. The perfect cell's atoms moved by up to 0.02 Å, which gained 0.01 eV, and the defect's structures were given the same moves beforehand. The valence-band top and the gap of 0.60 eV are DD-RSH-CAM's by our DFT code for the crystal's own cell, whose atoms were relaxed likewise, but on a k-mesh and with its symmetry kept. That hardly changed the gap. DD-RSH-CAM's share of exact exchange falls from 100% at short range to 3% at long range, which is the inverse of the crystal's electronic permittivity, and is half way between at 0.4 Å.", "At each structure's end our DFT code searched for a lower electronic state, with the net spin free. The atoms were held in that search, so it can miss a state that is lower only once they have moved. At a charge of +2 it found a state 0.19 eV lower, with a net moment of 2.0 μB, which isn't counted, since a carrier is in a band or a wide orbital there, which gains too much by exchange with itself in so small a cell.", "At a charge of −1 the defect was also relaxed from the structure and spin that it has in HSE06, which gave no clearly lower state that it holds tightly.", "As the Fermi level rises through the gap, the defect's charge goes from +1 to 0, then −2. (+1/0) lies 0.41 eV above the valence-band top and 0.19 eV below the conduction-band bottom. (0/−2) lies 0.45 eV above the valence-band top and 0.15 eV below the conduction-band bottom. It takes more than one electron at once, but there the charge −1 lies 0.03 eV higher, so near that a negative U isn't shown.", "Counting from the valence-band top, the study from r²SCAN+rVV10's energies, in HSE06's gap of 0.8 eV, has (+2/+1) at 0.06 eV; (+1/0) at 0.47 eV; (0/−2) at 0.55 eV. That puts (+2/+1) 0.70 eV, (+1/0) 0.29 eV and (0/−2) 0.21 eV below HSE06's conduction-band bottom.", "In DD-RSH-CAM some of the charge is in a band at a charge of +3, so that state is left out.", "The defect's own relaxation in DD-RSH-CAM gained 0.02 eV at +2, 0.06 eV at +1, 0.03 eV at 0, 0.06 eV at −1 and 0.06 eV at −2.", "At a charge of 0 the defect can capture a hole from the valence-band top, which frees 0.41 eV. Its luminescence isn't settled, since its levels aren't, so these numbers are only for information. The atoms then move, by 5.3 amu^½ Å in mass-weighted distance, and give 0.13 eV to phonons, so the emission peaks at 0.28 eV. Of that relaxation, 0.03 eV is the correction for the cell's size, mostly for the ions' polarisation beyond it. The motion and its forces are only those within the cell. By the forces that set off that motion, the phonons' mean energy is 12 meV, and so the Huang–Rhys factor is 11. That makes the band 0.10 eV wide at half its height in the cold, and 0.20 eV at 300 K. The two states' parabolas cross 0.14 eV up, which is the classical barrier to capture without light. Any error in DD-RSH-CAM's gap passes into these energies.", "At a charge of +4 and +3 at least one starting structure didn't settle, or moved atoms too far out for this cell, and is left out. Where Re has a partly filled d or f shell, its levels are less sure, since its starting structures and spins come from semilocal functionals, and a hybrid too can misplace such a shell. That near the conduction-band bottom, and at so high a charge, (0/−2) may not lie in the gap at all, given the error of the correction for the cell's size. No sure result came of the search for a distortion that traps an electron at a charge of +2, so a lower state at a charge of +1 may have been missed.", "These further numbers aren't settled. A state at a charge of +4 isn't counted, since a rearrangement reached the far half of the cell before the hybrid's own relaxation. If it is counted, then by DD-RSH-CAM's own states, at +4, +3, +2, +1, 0, −1 and −2, the uncounted state at a charge of +4 misses being stable by 0.24 eV. The energy of so spread a hole depends on the cell. At its one k-point, the perfect crystal's highest filled level lies 0.16 eV below the valence-band top, and the hole gains up to 0.06 eV by exchange with itself."]}, "run_times": ["HSE06 single point, with a search for lower states, in our DFT code, 2 runs (50 atoms): 313 to 605 s each on 8 vCPUs (AMD EPYC, Intel Xeon).", "HSE06 relaxation, with a search for lower states, in our DFT code, 10 runs (50 atoms): 403 to 2,142 s each on 8 vCPUs (AMD EPYC, Intel Xeon).", "HSE06 band edges of the host in our DFT code, 2 runs (10 atoms): 56 to 106 s each on 16 vCPUs (Intel Xeon).", "HSE06 relaxation of the host's own cell in our DFT code (10 atoms): 131 s on 8 vCPUs (Intel Xeon).", "DD-RSH-CAM single point, with a search for lower states, in our DFT code, 2 runs (50 atoms): 683 to 713 s each on 8 vCPUs (Intel Xeon).", "DD-RSH-CAM relaxation, with a search for lower states, in our DFT code, 11 runs (50 atoms): 697 to 4,062 s each on 8 vCPUs (AMD EPYC, Intel Xeon).", "DD-RSH-CAM band edges of the host in our DFT code, 2 runs (10 atoms): 115 to 121 s each on 16 vCPUs (Intel Xeon).", "DD-RSH-CAM relaxation of the host's own cell in our DFT code (10 atoms): 118 s on 8 vCPUs (Intel Xeon)."]}